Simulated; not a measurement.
{"property": "core-level binding energies and their shifts (XPS)", "surface": "α-cristobalite SiO₂(101) with 2.4 OSiMe₃ and 2.4 OH per nm²", "species": "SiF4 (silicon tetrafluoride), after a reaction on the surface. It is split into CH3F3Si (with CH3 from the slab, with no bond to the surface) and F (bonded to the surface's Si). Within the adsorbate 1 Si–F bond opened. Within the slab 1 Si–C bond opened.", "structure_from": "r²SCAN+rVV10 in our DFT code relaxed it, after a search with a learned potential. That search was for the whole adsorbate and met this product on the way, so other products may lie lower, and the barrier to it wasn't calculated. In that functional it lies at -0.96 eV from the clean slab and the free adsorbate.", "series": ["Core levels of the products of the adsorption of the compounds SiX4 on α-cristobalite SiO₂(101) with 2.4 OSiMe₃ and 2.4 OH per nm², changing the ligands", "Core levels of the products of the adsorption of the compounds MF4 on α-cristobalite SiO₂(101) with 2.4 OSiMe₃ and 2.4 OH per nm², changing the central atom M", "Core levels of the products of the adsorption of SiF4 on the metals, nitrides and oxides that meet in selective deposition, changing the surface", "Core levels of the products of the adsorption of SiF4 on α-cristobalite SiO₂(101), changing how the surface is ended"], "slab": "The slab was cut from the bulk crystal, with two sheets of tetrahedra. Its lowest layers are held at the bulk's places, and their cut bonds are capped with H. Its top was annealed with the learned potential PET-MAD-S 1.6, and r²SCAN+rVV10 then chose among several forms. SiMe₃ took the place of H in half of the silanols. Here its cell has 64 O, 37 Si, 48 H, 12 C and 4 F in all, on 1.63 nm², which makes 0.61 of the added species per nm². The groups are crowded, and this is one of several ways to place them.", "definition": "A binding energy is the energy that takes one electron out of that atom's core shell, with the other electrons relaxed and the nuclei held, as in the main line of an X-ray photoelectron spectrum (XPS). It counts from the clean face's vacuum level, with the substrate's own lines held where they are on the clean face, as spectra are aligned in practice. A measured spectrum counts from the sample's Fermi level, and so lies several eV lower, so it's the distances between the lines here, the substrate's included, that compare with one. A shift is this line less the other, so that a positive one is a higher binding energy. Its initial-state part is the change in the depth of the shell's Kohn–Sham level without a hole, and its final-state part is the rest, which is negative where the hole is better screened. Satellites, multiplets and vibrations are left out.", "method": "Plane-wave PAW DFT in VASP 6.6.1, in r²SCAN, HSE06 and PBEsol, all on that one structure, with a cutoff of 450 eV, real-space projectors, Gaussian smearing of 0.05 eV, the Γ point, and the Coulomb kernel cut off across the vacuum. The PAW files are O, Si_GW, H, C and F. Each energy is the difference of two self-consistent total energies, with and without the hole (ΔSCF). The hole is spherical and has no spin, and the rest of the core is frozen. The runs have no spin. The electron leaves the slab. Our own classical correction turns the thin slab, with a hole in every cell, into a thick solid with one hole. It treats the hole as a charge in a layered dielectric (after Komsa and Pasquarello, Phys. Rev. Lett. 110, 095505, 2013), whose permittivity is the slab's own answer to a field in r²SCAN. With a hole the bands' fillings are held, with few or no empty bands, so VASP's warnings of too few bands and of their order are expected. The energy is minimised until a step gains under 3 meV, or for at most 16 steps (twice, if those still gain over 30), in PBEsol from the ground state's orbitals, and then in each other functional from the last one's. That aims at the state which grows out of the ground state, though where the hole pulls an empty level down, electrons can drift into it. Charges are Bader's, from critic2, and count the hole's own. They're only a rough guide to a shift, since a hole makes its atom's basin swell, and the border between two atoms of one element moves easily. So a species' gain of Bader electrons overstates what the hole draws from the slab, most of all where its atom is bonded to the surface. A bond here is a distance within about 0.4 Å of the sum of two covalent radii.", "scale": "The calculation gives only differences, so each functional is made to match one measured line of each element, which no shift depends on: Si 2p3/2 at 107.1 eV in SiH4 gas (our estimate from the 107.3 eV that Ozaki et al., 2016 give for Si 2p, which we take for the doublet's centre); F 1s at 694.31 eV in HF gas (as given by Beach, 1985); C 1s at 290.84 eV in CH4 gas (as given by Wang and Chong, 2025); O 1s at 539.9 eV in H2O gas (as given by Ozaki et al., 2016).", "known_errors": "Our lab check was on OH, water and small molecules on oxides, half of them on TiO₂. r²SCAN missed 14 measured shifts between two lines of one element in one sample by 0.30 eV on average, or 11% of their mean size (HSE06 by 0.31 eV and PBEsol by 0.29 eV), and by 1.1 at most, and had the right sign in 14 of the 14 of 0.2 eV or more. It missed 4 distances between lines of unlike elements by 0.34 eV on average, or 0.16% (HSE06 by 0.26 eV and PBEsol by 0.53 eV), and by 0.5 at most. That met our own marks. It had no case like this one, with such a species on this sort of substrate, so these values' errors may be larger. On the molecules by which we chose the PAW files, r²SCAN's shifts differed on average from those of all-electron PySCF, whose whole core relaxes, by 0.18 eV for Si (7%; 6 molecules; 0.11 eV in the final-state part alone), 0.03 eV for F (3%; 8 molecules; 0.01 eV in the final-state part alone), 0.05 eV for C (1%; 10 molecules; 0.03 eV in the final-state part alone) and 0.03 eV for O (2%; 8 molecules; 0.05 eV in the final-state part alone). In tests on a few insulators and semiconductors, a line moved by 0.03 eV on average and 0.16 at most with the holes twice as far apart, at the same coverage (21 holes, in PBEsol); by 0.03 eV on average and 0.10 at most with a thicker slab (9 holes, in PBEsol); by 0.01 eV on average and 0.08 at most with a finer k-mesh (15 holes, in PBEsol); by 0.03 eV on average and 0.13 at most with a cutoff of 600 eV and exact projectors (9 holes, in r²SCAN). Between our thin slabs of one compound, the distance of the substrate's own lines from each other varies by up to about 0.4 eV (0.7 in SrTiO₃). No shift of a surface species from a free molecule was checked against measurements, and such a one also has the error of the face's vacuum level. The lines are for this coverage, and include the field of the species in the other cells. In three PBEsol tests outside metals, a quarter of the coverage moved a line by 0.14 to 0.37 eV, or 14 to 27% of the species' change to the vacuum level. A line also depends on its structure: bonds 0.02 Å shorter moved one molecule's Hf 4f by 0.22 eV.", "substrate": {"about": "Its own lines are of a hole on one atom near the clean slab's middle, which is only 7 Å under its outermost atoms, moved by their initial-state shifts to the mean of that element's atoms there.", "binding_energy_eV": {"Si 2p3/2": {"r²SCAN": 107.84, "HSE06": 107.87, "PBEsol": 107.58}, "O 1s": {"r²SCAN": 537.27, "HSE06": 537.23, "PBEsol": 537.22}}, "electronic_permittivity_in_the_slab's_middle_in_r²SCAN": 2.2, "change_of_the_vacuum_level_from_the_clean_face's_in_r²SCAN_eV": 0.17}, "lines": [{"line": "Si 2p3/2", "atom": "Si1", "which_is": "Si in F3Si, bonded to 3 F, and to C of the surface", "atoms_like_it_with_itself": 1, "bond_lengths_ang": {"F": [1.58, 1.58, 1.59], "surface C": [1.82]}, "height_over_the_clean_face's_outermost_heavy_atom_ang": 0.4, "binding_energy_eV": {"r²SCAN": 108.77, "HSE06": 108.84, "PBEsol": 108.53}, "shifts": [{"from": "the substrate's own line", "eV": {"r²SCAN": 0.92, "HSE06": 0.97, "PBEsol": 0.95}, "initial-state_part_in_r²SCAN_eV": 0.25, "final-state_part_in_r²SCAN_eV": 0.67}, {"from": "free SiF4's Si bonded to 4 F", "eV": {"r²SCAN": -3.11, "HSE06": -3.14, "PBEsol": -3.06}, "initial-state_part_in_r²SCAN_eV": -1.69, "final-state_part_in_r²SCAN_eV": -1.42}], "in_r²SCAN": {"bader_charge_without_and_with_the_hole_e": [3.12, 3.0], "species'_gain_of_bader_electrons_with_the_hole": 0.73, "correction_for_the_hole's_images_already_included_eV": 2.31}}, {"line": "F 1s", "atom": "F2", "which_is": "F, bonded to Si of the surface", "atoms_like_it_with_itself": 1, "bond_lengths_ang": {"surface Si": [1.62]}, "hydrogen_bonds": ["accepted from O, 1.84 Å from the H"], "height_over_the_clean_face's_outermost_heavy_atom_ang": -1.6, "binding_energy_eV": {"r²SCAN": 691.66, "HSE06": 691.56, "PBEsol": 691.56}, "shifts": [{"from": "free SiF4's F bonded to Si", "eV": {"r²SCAN": -2.91, "HSE06": -3.0, "PBEsol": -2.97}, "initial-state_part_in_r²SCAN_eV": -1.1, "final-state_part_in_r²SCAN_eV": -1.81}], "in_r²SCAN": {"bader_charge_without_and_with_the_hole_e": [-0.86, -0.05], "species'_gain_of_bader_electrons_with_the_hole": 0.18, "correction_for_the_hole's_images_already_included_eV": 2.18}}, {"line": "F 1s", "atom": "F3", "which_is": "F in F3Si, bonded to Si", "atoms_like_it_with_itself": 3, "bond_lengths_ang": {"Si": [1.58]}, "height_over_the_clean_face's_outermost_heavy_atom_ang": 1.6, "binding_energy_eV": {"r²SCAN": 692.28, "HSE06": 692.23, "PBEsol": 692.2}, "shifts": [{"from": "free SiF4's F bonded to Si", "eV": {"r²SCAN": -2.29, "HSE06": -2.32, "PBEsol": -2.33}, "initial-state_part_in_r²SCAN_eV": -1.19, "final-state_part_in_r²SCAN_eV": -1.1}], "in_r²SCAN": {"bader_charge_without_and_with_the_hole_e": [-0.84, 0.0], "species'_gain_of_bader_electrons_with_the_hole": 0.18, "range_of_the_like_atoms'_initial-state_shifts_from_this_one_eV": [-0.03, 0.09], "correction_for_the_hole's_images_already_included_eV": 2.41}}, {"line": "Si 2p3/2", "atom": "Si4", "which_is": "surface Si bonded to O and 2 C, and to F of the species", "atoms_like_it_with_itself": 1, "bond_lengths_ang": {"O": [1.63], "C": [1.84, 1.84], "species F": [1.62]}, "height_over_the_clean_face's_outermost_heavy_atom_ang": -1.4, "binding_energy_eV": {"r²SCAN": 107.33, "HSE06": 107.36, "PBEsol": 107.18}, "shifts": [{"from": "the substrate's own line", "eV": {"r²SCAN": -0.51, "HSE06": -0.51, "PBEsol": -0.4}, "initial-state_part_in_r²SCAN_eV": -0.5, "final-state_part_in_r²SCAN_eV": -0.01}], "in_r²SCAN": {"bader_charge_without_and_with_the_hole_e": [3.02, 2.59], "correction_for_the_hole's_images_already_included_eV": 2.19}}, {"line": "C 1s", "atom": "C5", "which_is": "surface C bonded to 3 H, and to Si of the species", "atoms_like_it_with_itself": 1, "bond_lengths_ang": {"H": [1.09, 1.09, 1.09], "species Si": [1.82]}, "height_over_the_clean_face's_outermost_heavy_atom_ang": -0.8, "binding_energy_eV": {"r²SCAN": 289.57, "HSE06": 289.61, "PBEsol": 289.57}, "in_r²SCAN": {"bader_charge_without_and_with_the_hole_e": [-0.82, -1.43], "correction_for_the_hole's_images_already_included_eV": 2.24}}], "agreement_of_the_functionals": {"shifts_whose_sign_they_agree_on": 5, "shifts_whose_sign_they_disagree_on": 0, "their_mean_span": "0.07 eV, or 4% of the shifts' mean size"}, "clean_face's_top_atoms'_binding_energies_in_r²SCAN_eV": ["C bonded to 3 H and Si, 0.0 Å deep: 289.00", "Si bonded to O and 3 C, 1.4 Å deep: 105.70", "Si bonded to 4 O, 4.9 Å deep: 107.86", "C bonded to 3 H and Si, 0.8 Å deep: 288.84", "C bonded to 3 H and Si, 1.9 Å deep: 288.60", "Si bonded to 4 O, 4.3 Å deep: 107.73"], "structure": {"about": "In Å, with z along the outward normal. The atoms with lines are numbered, and the rest of the species and the slab's nearest atoms follow.", "cell_ang": [[12.857, 0.0, 0.0], [-2.052, 12.692, 0.0], [0.0, 0.0, 23.0]], "atoms": ["Si1 0.00 0.00 0.00", "F2 2.63 1.02 -2.01", "F3 -0.95 -0.30 1.22", "Si4 3.97 0.14 -1.78", "C5 -0.76 1.17 -1.17", "F 0.36 -1.39 -0.65", "F 1.36 0.51 0.64", "H -1.27 1.98 -0.63", "H -0.03 1.63 -1.83", "H -1.50 0.67 -1.79", "O 4.73 0.16 -3.22", "H 1.48 0.31 -3.26", "C 3.43 -1.58 -1.39", "C 4.95 0.95 -0.46", "H 1.82 2.66 -0.11", "H 2.94 -1.61 -0.41", "H 4.30 1.25 0.36", "H 5.70 0.26 -0.06", "H 4.29 -2.26 -1.34", "H 5.47 1.84 -0.83", "H 2.71 -1.96 -2.11", "H -2.71 -1.59 -0.09", "H -1.99 -1.86 -1.68", "H -0.10 -3.72 -1.79", "H 4.10 3.22 -2.59", "O 0.90 -0.36 -3.65", "H 0.21 -4.34 -0.17", "H 0.43 3.75 -0.06", "O 1.21 3.58 -3.08", "H 6.98 -0.36 -2.48", "Si 4.99 0.77 -4.70"]}, "run_times": ["the ground state of a slab in VASP, in PBEsol and then r²SCAN and then HSE06, with its answer to a field (165 atoms): 1,082 s on 16 vCPUs (Intel Xeon).", "a core hole of a slab in VASP, in PBEsol and then r²SCAN and then HSE06, 5 runs (165 atoms): 795 to 1,033 s each on 16 vCPUs (AMD EPYC, Intel Xeon)."]}